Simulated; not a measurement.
{"formula": "SrCu2Se2", "space_group": "P-3m1", "property": "electric field gradients and quadrupole couplings", "method": {"name": "r²SCAN", "program": "dft", "known_error": "In our tests on 74 crystals, 83 quadrupole couplings of various elements lay typically 10% from the measured ones, and within 25% four times in five, though small ones can be far off."}, "notes": ["The gradients are for atoms at rest. Vzz is the tensor's principal value of largest size. A coupling is the size of eQVzz/h, for the isotope's tabulated quadrupole moment Q (Stone, IAEA, INDC(NDS)-0833, 2021).", "The remaining notes are on the crystal's structure and ground state.", "r²SCAN puts Cu's and Ag's filled d levels too high, so such a compound's gap is typically 0.6 to 1.1 eV too narrow, and can close."], "caution": "The crystal's structure or ground state is in some doubt; see the notes after the results.", "values": {"sites": {"Sr": {"Vzz_1e21_V_per_m2": -1.5, "asymmetry": 0.0, "isotope": "87Sr", "quadrupole_coupling_size_MHz": 11.1, "highest_NQR_line_MHz": 1.85}, "Cu": {"Vzz_1e21_V_per_m2": 1.06, "asymmetry": 0.0, "Vzz_axis": "along c (towards a neighbouring Se)", "isotope": "63Cu", "quadrupole_coupling_size_MHz": 5.62, "highest_NQR_line_MHz": 2.81}, "Se": {"Vzz_1e21_V_per_m2": -2.29, "asymmetry": 0.0}}}, "structure": {"cell": {"a": 4.16, "c": 7.018}, "sites": [["Sr", "1a", 0, 0, 0], ["Cu", "2d", "1/3", "2/3", 0.3707], ["Se", "2d", "1/3", "2/3", 0.7281]], "relaxed_in": "r²SCAN", "starting_structure": "a calculated one from the Alexandria database"}, "ground_state": {"method": "r²SCAN", "program": "dft", "energy_above_hull_meV_per_atom": 68, "magnetic_order": "none"}, "notes_on_the_results": {"notes": ["By Löwdin's projections, Cu's d orbitals hold 9.85 electrons, and dxy + dx²−y² − (dxz + dyz)/2 − dz² is +0.02, with z along the axis of Vzz. These counts move charge from anions to cations, so they compare only between sites with like neighbours, and to about 0.03 electron. A positive imbalance makes Vzz more positive, but uneven p orbitals, which aren't counted, often outweigh it.", "The remaining notes are on the crystal's structure and ground state.", "Another structure of this formula, one built by analogy in space group Pnma, lies 32 meV per atom below the crystal."]}, "run_times": {"this_property": ["r²SCAN single point with electric field gradients (5 atoms, 450 k-points): 10 s on 4 vCPUs (AMD EPYC).", "r²SCAN single point (5 atoms, 450 k-points): 10 s on 4 vCPUs (AMD EPYC).", "Together these used 80 vCPU-seconds."]}}